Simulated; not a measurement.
{"formula": "PbMoO4", "space_group": "I4_1/a", "property": "the electronic and static permittivities, Born charges and optical vibrations at Γ", "method": {"name": "the dielectric response, starting from the crystal as relaxed in PBE+U (U = 4.38 eV on Mo)", "program": "our DFT code", "run_in": "PBE+U", "as_run": ["Our DFT code calculated the response to a field and the vibrations at Γ by perturbation theory in PBE+U, for the relaxed crystal."], "by_quantity": ["birefringence: PBE+U, of the electrons alone, at long wavelengths; in size", "refractive index: PBE+U, of the electrons alone, at long wavelengths"], "in_general": "Perturbation theory gives the electronic permittivity and, except in most magnets, the Born charges. Where it can't take the ground state's functional, another stands in. Harmonic vibrations give the ions' part. Against measurements, r²SCAN's electronic permittivity was typically 5% off (HSE06's 2%), at worst 31% high or 66% low, and the top frequency 3%. Across 120 crystals, r²SCAN's static permittivity was typically 4% off below 20, and 21% above. Our DFT code gives the electrons' response and force constants. A repeat uses VASP. Our own scripts take slopes where runs give only forces or Berry phases, impose symmetry and sum rules, find the modes, and apply Gonze and Lee's formulas."}, "notes": ["Our DFT code calculated the response to a field and the vibrations at Γ by perturbation theory in PBE+U, for the relaxed crystal."], "structure": {"origin_choice": 2, "cell": {"a": 5.514, "c": 12.299}, "sites": [["Pb", "4a", 0, 0.25, 0.125], ["Mo", "4b", 0, 0.25, 0.625], ["O", "16f", 0.1357, 0.0159, 0.7051]], "relaxed_in": "PBE+U (U = 4.38 eV on Mo)", "starting_structure": "a measured one from the Crystallography Open Database"}, "values": {"electronic_permittivity": 5.07, "static_permittivity": 37.8, "refractive_index": 2.252, "birefringence": 0.091, "lowest_optical_vibration_at_Γ_in_cm⁻¹": 51, "highest_vibration_at_Γ_without_the_longitudinal_shift_in_cm⁻¹": 857, "highest_vibration_at_Γ_with_the_longitudinal_shift_in_cm⁻¹": 864}, "notes_on_the_results": {"notes": ["Electronic permittivity ε∞, with the ions held: 5.21 in the plane of a and b and 4.80 along c, with a mean of 5.07. Well below the gap and above the vibrations, the mean gives a refractive index of 2.252, and the birefringence is 0.091, with the lower index for a field along c.", "Born charges in e, as means over directions: Pb +3.91, Mo +4.82, O −2.18 (principal values −4.17, −1.53 and −0.84).", "Static permittivity, with the ions free and the cell held: 35.6 in the plane of a and b and 42.1 along c, with a mean of 37.8. Of the 32.7 that the ions add to the mean, 18.5 comes from the vibration at 69 cm⁻¹ (kinetic energy 37% Pb, 33% O and 30% Mo) and 11.6 from that at 52 cm⁻¹ (43% Pb, 35% Mo and 22% O). The polar vibrations' mean frequency, weighted by what each adds and taken over inverse squares, is 63 cm⁻¹.", "Optical vibrations at Γ, without the longitudinal shift, run from 51 to 857 cm⁻¹, and number 33. The lowest one's kinetic energy is 95% Pb, and the highest one's 100% O. With the field that a long polar wave brings, the highest frequency in any direction is 864 cm⁻¹, and that vibration's kinetic energy is 79% O and 21% Mo."]}, "run_times": {"this_calculation": ["Our DFT code, PBE+U DFPT Γ-point phonons, permittivity and Born charges with their ground state (12 atoms, 75 k-points, 144-point k-mesh for the field's response in a reduced basis): 3.7 min on 16 vCPUs (Intel Xeon)."]}}